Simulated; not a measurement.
{"formula": "Mg3AgAu6", "space_group": "P2_1/m", "property": "Mössbauer parameters", "of": {"nucleus": "197Au"}, "method": {"name": "r²SCAN", "program": "dft", "known_error": "Those of linear gold(I) were 11 to 38% too small, and those of square-planar gold(III) up to 1.9 mm/s off, most of all where the measured one is near zero."}, "notes": ["Spin–orbit coupling is left out, which can move the gradients at and beside Au. In our tests it moved some heavy elements' by next to nothing, and Bi's in Bi₂Se₃ by over half.", "The line was fitted to shifts from −1.47 to +2.45 mm/s, so one outside that range may be further off."], "caution": "Some of these results are doubtful; see the notes after them.", "structure": {"cell": {"a": 7.711, "b": 4.768, "c": 10.153, "beta": 111.24}, "sites": [["Mg", "2e", 0.0741, 0.25, 0.2245], ["Mg", "2e", 0.2916, 0.25, 0.0173], ["Mg", "2e", 0.6776, 0.25, 0.6201], ["Ag", "2e", 0.8848, 0.25, 0.4284], ["Au", "2e", 0.0852, 0.25, 0.7242], ["Au", "2e", 0.2883, 0.25, 0.5224], ["Au", "2e", 0.4698, 0.25, 0.3194], ["Au", "2e", 0.4989, 0.25, 0.8297], ["Au", "2e", 0.6885, 0.25, 0.1308], ["Au", "2e", 0.8961, 0.25, 0.9259]], "relaxed_in": "r²SCAN", "starting_structure": "a calculated one from the Alexandria database"}, "values": {"sites": {"Au1": {"isomer_shift_mm_per_s": null, "quadrupole_splitting_mm_per_s": -0.54, "Vzz_1e21_V_per_m2": -4.95, "asymmetry": 0.41, "Vzz_axis": "towards a neighbouring Au"}, "Au2": {"isomer_shift_mm_per_s": null, "quadrupole_splitting_mm_per_s": -0.99, "Vzz_1e21_V_per_m2": -9.31, "asymmetry": 0.11, "Vzz_axis": "towards a neighbouring Au"}, "Au3": {"isomer_shift_mm_per_s": null, "quadrupole_splitting_mm_per_s": 1.35, "Vzz_1e21_V_per_m2": 11.8, "asymmetry": 0.72, "Vzz_axis": "at 83° to its shortest bond (to Mg)"}, "Au4": {"isomer_shift_mm_per_s": null, "quadrupole_splitting_mm_per_s": 0.38, "Vzz_1e21_V_per_m2": 3.54, "asymmetry": 0.12, "Vzz_axis": "towards a neighbouring Mg"}, "Au5": {"isomer_shift_mm_per_s": null, "quadrupole_splitting_mm_per_s": 0.78, "Vzz_1e21_V_per_m2": 7.01, "asymmetry": 0.57, "Vzz_axis": "towards a neighbouring Mg"}, "Au6": {"isomer_shift_mm_per_s": null, "quadrupole_splitting_mm_per_s": -0.73, "Vzz_1e21_V_per_m2": -6.87, "asymmetry": 0.2, "Vzz_axis": "at 89° to its shortest bond (to Mg)"}}}, "ground_state": {"method": "r²SCAN", "program": "dft", "energy_above_hull_meV_per_atom": 8, "magnetic_order": "none"}, "notes_on_the_results": {"notes": ["The parameters are for atoms at rest. Velocities are for the γ ray of 77.3 keV. The splitting has the sign of eQVzz, for the ground level's tabulated quadrupole moment Q of +547 mb (Stone, IAEA, INDC(NDS)-0833, 2021). A site's number counts its element's sites in the structure's order.", "At Au1 the isomer shift comes out as +2.34 mm/s.", "At Au1, a coarser mesh of k-points changes the quadrupole splitting by 0.05 mm/s.", "At Au2 the isomer shift comes out as +2.48 mm/s.", "At Au3 the isomer shift comes out as +2.63 mm/s.", "At Au3, a coarser mesh of k-points changes the quadrupole splitting by 0.06 mm/s.", "At Au4 the isomer shift comes out as +1.17 mm/s.", "At Au4, a coarser mesh of k-points changes the quadrupole splitting by 0.03 mm/s.", "At Au5 the isomer shift comes out as +2.08 mm/s.", "At Au6 the isomer shift comes out as +2.97 mm/s.", "At Au6, a coarser mesh of k-points changes the quadrupole splitting by 0.06 mm/s.", "By Löwdin's projections in the DFT code, Au2's d orbitals hold 9.81 electrons, and dxy + dx²−y² − (dxz + dyz)/2 − dz² is +0.01, with z along the axis of Vzz; Au3's d orbitals hold 9.81 electrons, and dxy + dx²−y² − (dxz + dyz)/2 − dz² is −0.01, with z along the axis of Vzz; Au5's d orbitals hold 9.81 electrons, and dxy + dx²−y² − (dxz + dyz)/2 − dz² is 0.00, with z along the axis of Vzz. These counts move charge from anions to cations, so they compare only between sites with like neighbours, and to about 0.03 electron. A positive imbalance makes Vzz more positive, but uneven p orbitals, which aren't counted, often outweigh it.", "The isomer shift is against a source in Pt, from the density at the nucleus by a straight line that is fitted to the measured shifts of 12 sites. It misses those by nearly a fifth of their range, so the shift isn't given as a value."]}, "run_times": {"this_property": ["r²SCAN single point with electric field gradients (20 atoms, 560 k-points): 3.1 min on 16 vCPUs (Intel Xeon).", "r²SCAN single point with electric field gradients on a coarser k-mesh as a check (20 atoms, 270 k-points): 48 s on 16 vCPUs (Intel Xeon).", "r²SCAN single point (20 atoms, 270 k-points): 28 s on 16 vCPUs (AMD EPYC).", "Together these used 70 vCPU-minutes."]}}